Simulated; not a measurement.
{"property": "core-level binding energies and their shifts (XPS)", "surface": "α-cristobalite SiO₂(101) with 4.9 single silanols per nm²", "species": "What this step leaves on the surface.", "step": "Co-reactant's ligand exchange, on α-cristobalite SiO₂(101) with 4.9 single silanols per nm²: first Zr(NEtMe)₄ binds at O–H and loses NEtMe as HNEtMe; and in this step H₂O replaces the grafted group's NEtMe with OH, releasing HNEtMe", "equation": "O–Zr(NEtMe)₃* + H₂O → O–Zr(NEtMe)₂(OH)* + HNEtMe", "notation": "A star marks what is bound to the surface. The atoms before a grafted atom count the surface's hydrogens that its ligands have taken, and it may be bonded to more. NEtMe is ethylmethylamido.", "molecules": ["Zr(NEtMe)₄, tetrakis(ethylmethylamido)zirconium (TEMAZ)", "H₂O, water", "HNEtMe, ethylmethylamine"], "structure_from": "r²SCAN+rVV10 in our DFT code relaxed it, after a search with a learned potential. Nothing here shows that the step occurs, and the product may have lower forms.", "series": ["Core levels after a step on several surfaces: first Zr(NEtMe)₄ binds at X–H and loses NEtMe as HNEtMe; and in this step H₂O replaces the grafted group's NEtMe with OH, releasing HNEtMe, changing the surface", "Core levels after a step on α-cristobalite SiO₂(101) with 4.9 single silanols per nm²: first M(NEtMe)₄ binds at O–H and loses NEtMe as HNEtMe; and in this step H₂O replaces the grafted group's NEtMe with OH, releasing HNEtMe, changing the central atom M", "Core levels after a step on α-cristobalite SiO₂(101) with 4.9 single silanols per nm²: first ZrL₄ binds at O–H and loses L as HL; and in this step H₂O replaces the grafted group's L with OH, releasing HL, changing the ligand L", "Core levels after a step on α-cristobalite SiO₂(101) with 4.9 single silanols per nm²: first Zr(NEtMe)₄ binds at O–H and loses NEtMe as HNEtMe; and in this step HY replaces the grafted group's NEtMe with Y, releasing HNEtMe, changing the molecule HY", "Core levels after a step on α-cristobalite SiO₂(101) with 4.9 single silanols per nm²: H₂O replaces one NEtMe of grafted Zr(NEtMe)₄ after another, changing the number of ligands already replaced"], "slab": "The slab was cut from the bulk crystal, with two sheets of tetrahedra. Its lowest layers are held at the bulk's places, and their cut bonds are capped with H. Its top was annealed with the learned potential PET-MAD-S 1.6, and r²SCAN+rVV10 then chose among several forms. Here its cell has 65 O, 32 Si, 32 H, Zr, 6 C and 2 N in all, on 1.63 nm², which makes 0.61 of the added species per nm².", "definition": "A binding energy is the energy that takes one electron out of that atom's core shell, with the other electrons relaxed and the nuclei held, as in the main line of an X-ray photoelectron spectrum (XPS). It counts from the clean face's vacuum level, with the substrate's own lines held where they are on the clean face, as spectra are aligned in practice. A measured spectrum counts from the sample's Fermi level, and so lies several eV lower, so it's the distances between the lines here, the substrate's included, that compare with one. A shift is this line less the other, so that a positive one is a higher binding energy. Its initial-state part is the change in the depth of the shell's Kohn–Sham level without a hole, and its final-state part is the rest, which is negative where the hole is better screened. Satellites, multiplets and vibrations are left out.", "method": "Plane-wave PAW DFT in VASP 6.6.1, in r²SCAN, HSE06 and PBEsol, all on that one structure, with a cutoff of 450 eV, real-space projectors, Gaussian smearing of 0.05 eV, the Γ point, and the Coulomb kernel cut off across the vacuum. The PAW files are O, Si_GW, H, Zr_sv, C and N_GW. Each energy is the difference of two self-consistent total energies, with and without the hole (ΔSCF). The hole is spherical and has no spin, and the rest of the core is frozen. The runs have no spin. The electron leaves the slab. Our own classical correction turns the thin slab, with a hole in every cell, into a thick solid with one hole. It treats the hole as a charge in a layered dielectric (after Komsa and Pasquarello, Phys. Rev. Lett. 110, 095505, 2013), whose permittivity is the slab's own answer to a field in r²SCAN. With a hole the bands' fillings are held, with few or no empty bands, so VASP's warnings of too few bands and of their order are expected. The energy is minimised until a step gains under 3 meV, or for at most 16 steps (twice, if those still gain over 30), in PBEsol from the ground state's orbitals, and then in each other functional from the last one's. That aims at the state which grows out of the ground state, though where the hole pulls an empty level down, electrons can drift into it. Charges are Bader's, from critic2, and count the hole's own. They're only a rough guide to a shift, since a hole makes its atom's basin swell, and the border between two atoms of one element moves easily. So a species' gain of Bader electrons overstates what the hole draws from the slab, most of all where its atom is bonded to the surface. A bond here is a distance within about 0.4 Å of the sum of two covalent radii.", "scale": "The calculation gives only differences, so each functional is made to match one measured line of each element, which no shift depends on: Zr 3d5/2 at 178.8 eV from the Fermi level in zirconium (as given by the X-Ray Data Booklet), with HSE06 made to match r²SCAN on ZrCl4 gas instead; O 1s at 539.9 eV in H2O gas (as given by Ozaki et al., 2016); N 1s at 405.52 eV in NH3 gas (as given by Jana and Herbert, 2023); C 1s at 290.84 eV in CH4 gas (as given by Wang and Chong, 2025); Si 2p3/2 at 107.1 eV in SiH4 gas (our estimate from the 107.3 eV that Ozaki et al., 2016 give for Si 2p, which we take for the doublet's centre). ", "known_errors": "Our lab check was on OH, water and small molecules on oxides, half of them on TiO₂. r²SCAN missed 14 measured shifts between two lines of one element in one sample by 0.30 eV on average, or 11% of their mean size (HSE06 by 0.31 eV and PBEsol by 0.29 eV), and by 1.1 at most, and had the right sign in 14 of the 14 of 0.2 eV or more. It missed 4 distances between lines of unlike elements by 0.34 eV on average, or 0.16% (HSE06 by 0.26 eV and PBEsol by 0.53 eV), and by 0.5 at most. That met our own marks. It had no case like this one, with such a species on this sort of substrate, so these values' errors may be larger. A transition metal's own line in a compound is less sure: r²SCAN missed 6 measured shifts of Ti, Cr, Fe and Co between gases by 0.45 eV on average, or 18% (HSE06 by 0.30 eV). The scale of Zr is set in a metallic crystal, and carries over to other materials less well. On such scales r²SCAN's binding energies of gases were off from measurements by -0.1 to +0.1 eV for Sn, -1.2 to -0.3 eV for Ti, -1.1 to -0.3 eV for Cr, +0.3 to +0.4 eV for Fe and +0.2 to +0.9 eV for Co (at most 0.3%), and no other element was tested. A distance between such a line and another element's has that error too, and shifts between like compounds should be surer. On the molecules by which we chose the PAW files, r²SCAN's shifts differed on average from those of all-electron PySCF, whose whole core relaxes, by 0.05 eV for Zr (2%; 4 molecules; 0.05 eV in the final-state part alone), 0.03 eV for O (2%; 8 molecules; 0.05 eV in the final-state part alone), 0.04 eV for N (1%; 8 molecules; 0.02 eV in the final-state part alone), 0.05 eV for C (1%; 10 molecules; 0.03 eV in the final-state part alone) and 0.18 eV for Si (7%; 6 molecules; 0.11 eV in the final-state part alone). In tests on a few insulators and semiconductors, a line moved by 0.03 eV on average and 0.16 at most with the holes twice as far apart, at the same coverage (21 holes, in PBEsol); by 0.03 eV on average and 0.10 at most with a thicker slab (9 holes, in PBEsol); by 0.01 eV on average and 0.08 at most with a finer k-mesh (15 holes, in PBEsol); by 0.03 eV on average and 0.13 at most with a cutoff of 600 eV and exact projectors (9 holes, in r²SCAN). Between our thin slabs of one compound, the distance of the substrate's own lines from each other varies by up to about 0.4 eV (0.7 in SrTiO₃). No shift of a surface species from a free molecule was checked against measurements, and such a one also has the error of the face's vacuum level. The lines are for this coverage, and include the field of the species in the other cells. In three PBEsol tests outside metals, a quarter of the coverage moved a line by 0.14 to 0.37 eV, or 14 to 27% of the species' change to the vacuum level. A line also depends on its structure: bonds 0.02 Å shorter moved one molecule's Hf 4f by 0.22 eV.", "substrate": {"about": "Its own lines are of a hole on one atom near the clean slab's middle, which is only 4 Å under its outermost atoms, moved by their initial-state shifts to the mean of that element's atoms there.", "binding_energy_eV": {"Si 2p3/2": {"r²SCAN": 108.64, "HSE06": 108.69, "PBEsol": 108.4}, "O 1s": {"r²SCAN": 537.97, "HSE06": 537.95, "PBEsol": 537.94}}, "electronic_permittivity_in_the_slab's_middle_in_r²SCAN": 2.2, "change_of_the_vacuum_level_from_the_clean_face's_in_r²SCAN_eV": -0.34}, "lines": [{"line": "Zr 3d5/2", "atom": "Zr1", "which_is": "Zr in C6H17N2OZr, bonded to 2 N and O, and to 2 O of the surface", "atoms_like_it_with_itself": 1, "bond_lengths_ang": {"N": [2.03, 2.05], "O": [2.03], "surface O": [2.0, 2.58]}, "height_over_the_clean_face's_outermost_heavy_atom_ang": 1.4, "binding_energy_eV": {"r²SCAN": 186.31, "HSE06": 186.33, "PBEsol": 186.0}, "shifts": [{"from": "free Zr(NEtMe)4's Zr bonded to 4 N", "eV": {"r²SCAN": 1.16, "HSE06": 1.18, "PBEsol": 1.13}, "initial-state_part_in_r²SCAN_eV": 1.35, "final-state_part_in_r²SCAN_eV": -0.19}], "in_r²SCAN": {"bader_charge_without_and_with_the_hole_e": [2.49, 2.46], "species'_gain_of_bader_electrons_with_the_hole": 0.22, "correction_for_the_hole's_images_already_included_eV": 2.26}}, {"line": "O 1s", "atom": "O2", "which_is": "O in C6H17N2OZr, bonded to H and Zr", "atoms_like_it_with_itself": 1, "bond_lengths_ang": {"H": [0.96], "Zr": [2.03]}, "hydrogen_bonds": ["accepted from O, 1.65 Å from the H"], "height_over_the_clean_face's_outermost_heavy_atom_ang": 1.4, "binding_energy_eV": {"r²SCAN": 536.98, "HSE06": 536.97, "PBEsol": 537.0}, "shifts": [{"from": "the substrate's own line", "eV": {"r²SCAN": -0.99, "HSE06": -0.98, "PBEsol": -0.94}, "initial-state_part_in_r²SCAN_eV": -0.74, "final-state_part_in_r²SCAN_eV": -0.25}, {"from": "free H2O's O bonded to 2 H", "eV": {"r²SCAN": -2.92, "HSE06": -2.93, "PBEsol": -2.9}, "initial-state_part_in_r²SCAN_eV": -0.15, "final-state_part_in_r²SCAN_eV": -2.77}], "in_r²SCAN": {"bader_charge_without_and_with_the_hole_e": [-1.3, -0.79], "species'_gain_of_bader_electrons_with_the_hole": 0.13, "correction_for_the_hole's_images_already_included_eV": 2.21}}, {"line": "N 1s", "atom": "N3", "which_is": "N in C6H17N2OZr, bonded to 2 C and Zr", "atoms_like_it_with_itself": 2, "bond_lengths_ang": {"C": [1.44, 1.46], "Zr": [2.03]}, "height_over_the_clean_face's_outermost_heavy_atom_ang": 2.6, "binding_energy_eV": {"r²SCAN": 402.74, "HSE06": 402.76, "PBEsol": 402.92}, "shifts": [{"from": "free Zr(NEtMe)4's N bonded to 2 C and Zr", "eV": {"r²SCAN": 0.09, "HSE06": 0.09, "PBEsol": 0.09}, "initial-state_part_in_r²SCAN_eV": 0.51, "final-state_part_in_r²SCAN_eV": -0.42}], "in_r²SCAN": {"bader_charge_without_and_with_the_hole_e": [-1.29, -1.21], "species'_gain_of_bader_electrons_with_the_hole": 0.12, "range_of_the_like_atoms'_initial-state_shifts_from_this_one_eV": [0.0, 0.2], "correction_for_the_hole's_images_already_included_eV": 2.3}}, {"line": "C 1s", "atom": "C4", "which_is": "C in C6H17N2OZr, bonded to 2 H, N and C", "atoms_like_it_with_itself": 2, "bond_lengths_ang": {"H": [1.1, 1.1], "N": [1.46], "C": [1.53]}, "height_over_the_clean_face's_outermost_heavy_atom_ang": 2.1, "binding_energy_eV": {"r²SCAN": 290.64, "HSE06": 290.67, "PBEsol": 290.64}, "shifts": [{"from": "free Zr(NEtMe)4's C bonded to 2 H, N and C", "eV": {"r²SCAN": -0.14, "HSE06": -0.15, "PBEsol": -0.15}, "initial-state_part_in_r²SCAN_eV": 0.43, "final-state_part_in_r²SCAN_eV": -0.57}], "in_r²SCAN": {"bader_charge_without_and_with_the_hole_e": [0.39, -0.73], "species'_gain_of_bader_electrons_with_the_hole": 0.08, "range_of_the_like_atoms'_initial-state_shifts_from_this_one_eV": [0.0, 0.11], "correction_for_the_hole's_images_already_included_eV": 2.27}}, {"line": "C 1s", "atom": "C5", "which_is": "C in C6H17N2OZr, bonded to 3 H and N", "atoms_like_it_with_itself": 1, "bond_lengths_ang": {"H": [1.09, 1.1, 1.1], "N": [1.44]}, "height_over_the_clean_face's_outermost_heavy_atom_ang": 3.9, "binding_energy_eV": {"r²SCAN": 290.69, "HSE06": 290.7, "PBEsol": 290.66}, "shifts": [{"from": "free Zr(NEtMe)4's C bonded to 3 H and N (the mean of 4 such atoms, at 290.77 eV in r²SCAN, which lie from 290.72 to 290.89)", "eV": {"r²SCAN": -0.09, "HSE06": -0.1, "PBEsol": -0.08}, "initial-state_part_in_r²SCAN_eV": 0.23, "final-state_part_in_r²SCAN_eV": -0.32}], "in_r²SCAN": {"bader_charge_without_and_with_the_hole_e": [0.39, -0.74], "species'_gain_of_bader_electrons_with_the_hole": 0.09, "correction_for_the_hole's_images_already_included_eV": 2.4}}, {"line": "C 1s", "atom": "C6", "which_is": "C in C6H17N2OZr, bonded to 3 H and N", "atoms_like_it_with_itself": 1, "bond_lengths_ang": {"H": [1.1, 1.1, 1.1], "N": [1.45]}, "height_over_the_clean_face's_outermost_heavy_atom_ang": 3.2, "binding_energy_eV": {"r²SCAN": 291.13, "HSE06": 291.15, "PBEsol": 291.1}, "shifts": [{"from": "free Zr(NEtMe)4's C bonded to 3 H and N (the mean of 4 such atoms, at 290.77 eV in r²SCAN, which lie from 290.72 to 290.89)", "eV": {"r²SCAN": 0.36, "HSE06": 0.35, "PBEsol": 0.35}, "initial-state_part_in_r²SCAN_eV": 0.68, "final-state_part_in_r²SCAN_eV": -0.32}], "in_r²SCAN": {"bader_charge_without_and_with_the_hole_e": [0.35, -0.76], "species'_gain_of_bader_electrons_with_the_hole": 0.09, "correction_for_the_hole's_images_already_included_eV": 2.34}}, {"line": "C 1s", "atom": "C7", "which_is": "C in C6H17N2OZr, bonded to 3 H and C", "atoms_like_it_with_itself": 2, "bond_lengths_ang": {"H": [1.09, 1.09, 1.09], "C": [1.53]}, "height_over_the_clean_face's_outermost_heavy_atom_ang": 1.7, "binding_energy_eV": {"r²SCAN": 289.72, "HSE06": 289.73, "PBEsol": 289.72}, "shifts": [{"from": "free Zr(NEtMe)4's C bonded to 3 H and C", "eV": {"r²SCAN": -0.37, "HSE06": -0.37, "PBEsol": -0.37}, "initial-state_part_in_r²SCAN_eV": 0.24, "final-state_part_in_r²SCAN_eV": -0.61}], "in_r²SCAN": {"bader_charge_without_and_with_the_hole_e": [0.12, -1.08], "species'_gain_of_bader_electrons_with_the_hole": 0.05, "range_of_the_like_atoms'_initial-state_shifts_from_this_one_eV": [0.0, 0.26], "correction_for_the_hole's_images_already_included_eV": 2.24}}, {"line": "O 1s", "atom": "O8", "which_is": "surface O bonded to H and Si, and to Zr of the species", "atoms_like_it_with_itself": 1, "bond_lengths_ang": {"H": [0.97], "Si": [1.65], "species Zr": [2.58]}, "height_over_the_clean_face's_outermost_heavy_atom_ang": 0.0, "binding_energy_eV": {"r²SCAN": 538.95, "HSE06": 538.96, "PBEsol": 538.84}, "shifts": [{"from": "the substrate's own line", "eV": {"r²SCAN": 0.98, "HSE06": 1.01, "PBEsol": 0.9}, "initial-state_part_in_r²SCAN_eV": 0.8, "final-state_part_in_r²SCAN_eV": 0.18}], "in_r²SCAN": {"bader_charge_without_and_with_the_hole_e": [-1.48, -0.9], "correction_for_the_hole's_images_already_included_eV": 2.11}}, {"line": "O 1s", "atom": "O9", "which_is": "surface O bonded to Si, and to Zr of the species", "atoms_like_it_with_itself": 1, "bond_lengths_ang": {"Si": [1.59], "species Zr": [2.0]}, "height_over_the_clean_face's_outermost_heavy_atom_ang": -0.3, "binding_energy_eV": {"r²SCAN": 536.24, "HSE06": 536.23, "PBEsol": 536.28}, "shifts": [{"from": "the substrate's own line", "eV": {"r²SCAN": -1.73, "HSE06": -1.72, "PBEsol": -1.66}, "initial-state_part_in_r²SCAN_eV": -1.02, "final-state_part_in_r²SCAN_eV": -0.71}], "in_r²SCAN": {"bader_charge_without_and_with_the_hole_e": [-1.5, -0.85], "correction_for_the_hole's_images_already_included_eV": 2.12}}], "agreement_of_the_functionals": {"shifts_whose_sign_they_agree_on": 8, "shifts_whose_sign_they_disagree_on": 0, "other_shifts_within_0.1_eV_of_zero_in_one_or_more": 2, "their_mean_span": "0.03 eV, or 4% of the shifts' mean size"}, "clean_face's_top_atoms'_binding_energies_in_r²SCAN_eV": ["O bonded to H and Si, 0.3 Å deep: 538.52", "O bonded to 2 Si, 1.3 Å deep: 538.13", "O bonded to 2 Si, 1.9 Å deep: 538.04", "O bonded to 2 Si, 2.9 Å deep: 537.98"], "structure": {"about": "In Å, with z along the outward normal. The atoms with lines are numbered, and the rest of the species and the slab's nearest atoms follow.", "cell_ang": [[12.857, 0.0, 0.0], [-2.052, 12.692, 0.0], [0.0, 0.0, 23.0]], "atoms": ["Zr1 0.00 0.00 0.00", "O2 0.39 2.00 0.00", "N3 -1.61 -0.05 1.24", "C4 -2.77 0.65 0.72", "C5 -1.84 -0.70 2.51", "C6 2.33 -0.85 1.75", "C7 -3.91 -0.27 0.29", "O8 2.19 0.05 -1.36", "O9 -0.96 -0.46 -1.70", "H -4.33 -0.82 1.13", "H -3.55 -0.99 -0.45", "H -4.72 0.30 -0.17", "H -2.46 1.24 -0.15", "H -3.14 1.38 1.46", "H -0.90 -1.13 2.88", "H -2.57 -1.51 2.44", "H -2.21 0.01 3.26", "C -0.13 -3.25 0.24", "C 0.98 -2.76 1.14", "N 1.19 -1.33 1.00", "H -0.30 -4.32 0.35", "H 0.12 -3.06 -0.81", "H -1.08 -2.74 0.46", "H 1.91 -3.30 0.89", "H 0.75 -3.01 2.19", "H 3.28 -1.32 1.42", "H 2.23 -1.05 2.83", "H 2.45 0.23 1.63", "H 1.22 2.38 -0.29", "H 2.58 -0.81 -1.13", "Si -1.23 -1.00 -3.17", "Si 2.56 0.70 -2.83", "H -0.80 2.84 -0.78", "H -3.76 2.85 -1.38", "O -1.52 3.26 -1.32", "O 1.25 1.56 -3.19", "O -0.39 -2.36 -3.41", "O -0.75 0.12 -4.26", "O 2.78 -0.47 -3.92", "O 3.84 1.67 -2.72", "O -2.78 -1.40 -3.46", "O 2.72 -3.48 -1.72", "H 3.64 -3.50 -1.40", "O -5.30 -1.54 -2.72", "O -4.68 2.84 -1.69", "O -1.58 -4.70 -2.74", "Si -0.52 -3.94 -3.70", "O 0.95 -4.55 -3.41", "O -4.12 0.80 -3.30", "Si -4.24 -0.77 -3.68", "Si 0.04 1.53 -4.27", "Si 2.49 -4.14 -3.19", "Si -4.93 2.19 -3.16"]}, "run_times": ["the ground state of a slab in VASP, in PBEsol and then r²SCAN and then HSE06, with its answer to a field (138 atoms): 1,947 s on 16 vCPUs (AMD EPYC).", "a core hole of a slab in VASP, in PBEsol and then r²SCAN and then HSE06, 9 runs (138 atoms): 772 to 1,081 s each on 16 vCPUs (AMD EPYC, Intel Xeon)."]}